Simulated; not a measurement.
{"formula": "TiRuAl", "space_group": "Cmcm", "property": "relaxed structure and formation energy", "method": {"name": "r²SCAN", "program": "dft", "known_error": "On alloys and other crystals with few anions or none in our tests, it missed measured formation enthalpies by 0.05 eV per atom and volumes by 1.5% on average. Its competing phases and elements may have used any of our builds. Put on one zero, their energies agreed within 0.13 meV per atom in nine of ten, but about one magnetic run in fifty ended in another state."}, "notes": ["A learned potential took the relaxation's first steps, and DFT finished it. No distortion of lower symmetry was looked for, except any that an order of spins or orbitals brings, so the crystal may be unstable against one.", "The hull is built from a list of measured and predicted phases of these elements, in the same method. Most of those were relaxed by a learned potential and then loosely by DFT, which in a few left the potential's cell as it was.", "In our tests the cohesive energies of 22 transition metals missed by 0.4 eV per atom on average, and a compound carries its elements' errors in proportion.", "The states at the Fermi level are averaged over about 0.1 eV.", "The formation energy is relative to ω-Ti (lower in r²SCAN than its usual form), hcp Ru and fcc Al.", "Our list of phases has no other structure of this formula, so none was compared."], "values": {"formation_energy_eV_per_atom": -0.67, "energy_above_hull_meV_per_atom": 76, "cohesive_energy_eV_per_atom": 5.53, "band_gap_eV": 0.0, "states_at_fermi_level_per_eV_per_atom": 0.58, "unenhanced_sommerfeld_coefficient_mJ_per_K2_per_mol_of_atoms": 1.36, "density_g_per_cm3": 6.64, "volume_Å3_per_atom": 14.67, "magnetic_order": "none", "dimensions_of_bonding": 3, "is_polar": false, "nearest_neighbours_Å": {"Ti–Ru": 2.58, "Ru–Al": 2.63}, "neighbours": {"Ti": "5 Ru (4 at 2.58 and 1 at 3.26 Å), 7 Al (2 at 2.81, 1 at 2.87 and 4 at 3.08 Å) and 2 Ti at 2.87 Å", "Ru": "5 Ti (4 at 2.58 and 1 at 3.26 Å), 5 Al (2 at 2.63, 2 at 2.65 and 1 at 3.14 Å) and 4 Ru at 3.08 Å", "Al": "5 Ru (2 at 2.63, 2 at 2.65 and 1 at 3.14 Å), 2 Al at 2.73 Å and 7 Ti (2 at 2.81, 1 at 2.87 and 4 at 3.08 Å)"}, "lowest_mixture_of_other_formulas": [{"formula": "TiRu2Al2", "space_group": "I4/mmm", "share_of_atoms": 0.476, "formation_energy_eV_per_atom": -0.831, "structure_is_from": "our own calculations"}, {"formula": "Ti5Ru6Al", "space_group": "Immm", "share_of_atoms": 0.286, "formation_energy_eV_per_atom": -0.86, "structure_is_from": "Alexandria"}, {"formula": "TiAl", "space_group": "P4/mmm", "share_of_atoms": 0.238, "formation_energy_eV_per_atom": -0.444, "structure_is_from": "the Materials Project"}], "energy_above_that_mixture_meV_per_atom": 76}, "structure": {"cell": {"a": 4.372, "b": 9.261, "c": 4.347}, "sites": [["Ti", "4c", 0, 0.1012, 0.25], ["Ru", "4c", 0, 0.7495, 0.25], ["Al", "4c", 0, 0.4107, 0.25]], "relaxed_in": "r²SCAN", "before_relaxation": {"source": "a calculated one from the Alexandria database", "space_group": "Cmcm", "cell": {"a": 4.389, "b": 9.324, "c": 4.364}, "sites": [["Ti", "4c", 0, 0.1, 0.25], ["Ru", "4c", 0, 0.7507, 0.25], ["Al", "4c", 0, 0.4102, 0.25]]}}, "notes_on_the_results": {"notes": ["No lower state came from starting with parallel or opposed spins. The first, coarse run had moments, which died in the relaxation."]}, "run_times": {"relaxation_and_ground_state": ["The learned potential PET-MAD, first guess at the structure, which DFT may not use (6 atoms): 9 s on 4 vCPUs (AMD EPYC).", "r²SCAN single point, 10 runs: from 6 s (6 atoms, 360 k-points, spin-polarised, light settings) to 45 s (12 atoms, 180 k-points, spin-polarised, light settings) on 4 vCPUs, summing to 3.6 min.", "r²SCAN single point, 2 runs (12 atoms, 192 k-points, spin-polarised, light settings): 7 to 12 s each on 16 vCPUs (AMD EPYC).", "r²SCAN relaxation, 2 runs (6 atoms, 480 k-points, spin-polarised, 8 steps): 13 to 36 s each on 16 vCPUs.", "r²SCAN single point with band energies (6 atoms, 504 k-points, bands at 401 k-points): 5 s on 16 vCPUs (AMD EPYC).", "Together these used 35 vCPU-minutes."]}}